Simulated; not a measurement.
{"formula": "Sc6Ga5Al", "space_group": "Immm", "property": "relaxed structure and formation energy", "method": {"name": "r²SCAN", "program": "dft", "known_error": "On alloys and other crystals with few anions or none in our tests, it missed measured formation enthalpies by 0.05 eV per atom and volumes by 1.5% on average. Its competing phases and elements may have used any of our builds. Put on one zero, their energies agreed within 0.13 meV per atom in nine of ten, but about one magnetic run in fifty ended in another state."}, "notes": ["A learned potential took the relaxation's first steps, and DFT finished it. No distortion of lower symmetry was looked for, except any that an order of spins or orbitals brings, so the crystal may be unstable against one.", "The hull is built from a list of measured and predicted phases of these elements, in the same method. Most of those were relaxed by a learned potential and then loosely by DFT, which in a few left the potential's cell as it was.", "In our tests the cohesive energies of 22 transition metals missed by 0.4 eV per atom on average, and a compound carries its elements' errors in proportion.", "The states at the Fermi level are averaged over about 0.1 eV.", "A label such as Sc1 counts that element's sites, in the structure's order.", "The formation energy is relative to hcp Sc (ferromagnetic in r²SCAN, unlike the real metal; the moments lower that metal by about 40 meV per Sc atom), α-Ga and fcc Al.", "Our list of phases has no other structure of this formula, so none was compared."], "values": {"formation_energy_eV_per_atom": -0.601, "energy_above_hull_meV_per_atom": 58, "cohesive_energy_eV_per_atom": 4.1, "band_gap_eV": 0.0, "states_at_fermi_level_per_eV_per_atom": 0.4, "unenhanced_sommerfeld_coefficient_mJ_per_K2_per_mol_of_atoms": 0.94, "density_g_per_cm3": 4.77, "volume_Å3_per_atom": 18.72, "magnetic_order": "none", "dimensions_of_bonding": 3, "is_polar": false, "nearest_neighbours_Å": {"Sc–Ga": 2.86, "Sc–Al": 2.92}, "neighbours": {"Sc1": "6 Ga (2 at 2.86, 2 at 2.87 and 2 at 2.88 Å), 2 Al at 2.92 Å and 6 Sc (1 at 3.28, 4 at 3.36 and 1 at 3.43 Å)", "Sc2": "7 Ga at 2.88 to 2.92 Å, 1 Al at 2.93 Å and 6 Sc at 3.30 to 3.39 Å", "Ga1": "8 Sc (4 at 2.87 and 4 at 2.91 Å)", "Ga2": "8 Sc (4 at 2.88 and 4 at 2.89 Å) [cube]", "Ga3": "8 Sc (2 at 2.86, 4 at 2.91 and 2 at 2.92 Å) and 2 Al at 3.29 Å", "Al": "8 Sc (4 at 2.92 and 4 at 2.93 Å) and 6 Ga (4 at 3.29 and 2 at 3.35 Å)"}, "shortest_distances_of_other_pairs_Å": {"Ga–Ga": 3.35}, "lowest_mixture_of_other_formulas": [{"formula": "Sc3Ga2", "space_group": "I4/mcm", "share_of_atoms": 0.417, "formation_energy_eV_per_atom": -0.643, "structure_is_from": "the Materials Project"}, {"formula": "Sc2Ga2Al", "space_group": "P4/mbm", "share_of_atoms": 0.417, "formation_energy_eV_per_atom": -0.663, "structure_is_from": "Alexandria"}, {"formula": "ScGa", "space_group": "Cmcm", "share_of_atoms": 0.167, "formation_energy_eV_per_atom": -0.683, "structure_is_from": "the Materials Project"}], "energy_above_that_mixture_meV_per_atom": 58}, "structure": {"cell": {"a": 4.725, "b": 6.703, "c": 14.186}, "sites": [["Sc", "4g", 0, 0.2444, 0], ["Sc", "8l", 0, 0.2526, 0.3312], ["Ga", "2b", 0, 0.5, 0.5], ["Ga", "4i", 0, 0, 0.1672], ["Ga", "4j", 0.5, 0, 0.3382], ["Al", "2c", 0.5, 0.5, 0]], "relaxed_in": "r²SCAN", "before_relaxation": {"source": "a calculated one from the Alexandria database", "space_group": "Immm", "cell": {"a": 4.759, "b": 6.692, "c": 14.304}, "sites": [["Sc", "4g", 0, 0.2455, 0], ["Sc", "8l", 0, 0.2521, 0.3316], ["Ga", "2b", 0, 0.5, 0.5], ["Ga", "4i", 0, 0, 0.1671], ["Ga", "4j", 0.5, 0, 0.3373], ["Al", "2c", 0.5, 0.5, 0]]}}, "notes_on_the_results": {"notes": ["The relaxed crystal is itself among the listed phases, one from Alexandria.", "No lower state came from starting with parallel spins."]}, "run_times": {"relaxation_and_ground_state": ["The learned potential PET-MAD, first guess at the structure, which DFT may not use (12 atoms): 16 s on 4 vCPUs (AMD EPYC).", "r²SCAN single point, 4 runs (12 atoms): from 11 s (144 k-points, light settings) to 21 s (144 k-points, spin-polarised, light settings) on 4 vCPUs (AMD EPYC), summing to 72 s.", "r²SCAN single point (12 atoms, 432 k-points): 9 s on 16 vCPUs (AMD EPYC).", "r²SCAN relaxation, 2 runs (12 atoms): 12 s (200 k-points, 6 steps) and 16 s (432 k-points, 5 steps) on 16 vCPUs (AMD EPYC).", "r²SCAN single point with band energies (12 atoms, 192 k-points, bands at 175 k-points): 14 s on 16 vCPUs (AMD EPYC).", "Together these used 19 vCPU-minutes."]}}